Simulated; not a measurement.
{"material": "amorphous SiO₂/largely crystalline HfO₂ with an oxide layer of 75% P and 25% Po", "family": "dipole layers between amorphous silica and largely crystalline hafnia", "design": {"dopant": "P", "codopant": "Po", "share": 25}, "added_cations_1e14_per_cm2": {"P": 5.44, "Po": 1.81}, "method": "Learned potentials made this structure. NEP89 quenched the two films, and PET-MAD relaxed them, and then, with every mass set to 25 u, melted the middle of the stack at 5000 K, held it at 3200 K for 4.5 ps, cooled it to 1400 K in 9 ps and then to 100 K, and relaxed it. r²SCAN at 500 eV (PAW, Γ point, dipole correction) then relaxed it for up to 12 steps, towards 0.12 eV/Å. Atoms tagged 0 stayed where the potentials put them, and those tagged 2 moved as one body. The undoped stacks' and crystalline oxides' values were calculated beforehand in the DFT code, with the same PAW files. A threshold shift is the vacuum step of a blank, which is the same stack with a layer of HfO₂, less this stack's. In trials with P alone, no chain of bonds joined the silica to the hafnia in 3 of 16 cells. The shift of such a cell is that of two separate faces with the oxide between them, and not of a bonded gate stack.", "check_against_measurements": "This method missed its check: for six elements, differences between mean shifts were 0.32 V off, where 0.25 was allowed and predicting no change gives 0.44. That supports a large change's direction, and not its size. The other quantities are unchecked. No measured shift was compared for P. No measured shift was compared for Po.", "limits": "There is no silicon channel, gate metal or fixed charge, and the layer was put at the interface by hand. The potentials have no explicit long-range electrostatics. PET-MAD's energies favour large dipoles more than r²SCAN's do, so it probably exaggerates differences between layers. The slab's free faces can set its gap. The melt's height is fixed by an assumed volume for each oxide, which the added thickness mostly repeats.", "note": "This is one small glass. Its step scatters from glass to glass by 0.6 to 1.2 V, depending on the layer, so only the mean of many is a prediction. A state's shares are as the DFT code divides it among the atoms, and another division would give other shares.", "zero_of_the_shifts": "The blank only adds HfO₂ to HfO₂, which should shift nothing, yet its vacuum step lies 0.26 ± 0.05 V from that of the stack with no layer, for an unknown cause. So the zero of these shifts is unsure by about that much, and those from the blank were mostly more negative than the measured ones.", "threshold_shift_of_all_cells_V": {"mean": -1.216, "standard_error": 0.086, "cells": 121, "mean_from_the_stack_with_no_layer": -0.967}, "r2SCAN": {"vacuum_step_hafnia_less_silica_eV": -0.287, "slab_gap_eV": 3.334, "highest_filled_state_shares": {"O": 0.96, "Si": 0.0, "Hf": 0.04, "P": 0.0, "Po": 0.0}, "lowest_empty_state_shares": {"O": 0.5, "Si": 0.02, "Hf": 0.01, "P": 0.02, "Po": 0.45}, "threshold_shift_V": -0.943, "largest_force_left_eV_per_angstrom": 0.073, "dopants": {"P": {"effective_coordination_number": 3.9, "oxygen_bond_angstrom": 1.538, "share_of_its_oxygens_on_Si": 0.14, "share_of_its_oxygens_on_Hf": 0.59}, "Po": {"effective_coordination_number": 3.64, "oxygen_bond_angstrom": 2.09, "share_of_its_oxygens_on_Si": 0.5, "share_of_its_oxygens_on_Hf": 0.12}}, "Si_O_Si_bridges": 44, "oxygens_on_one_Si": 8, "O_O_bonds": 0}, "structure_from_the_learned_potentials": {"cell_angstrom": [10.5, 10.5, 30.0], "elements": "O Si O O Si Si O O O O O Si O Si O Si O O Si O O O O Si Si O Si O Si O Si O O O Si Si O O Si O O O Si O Si O Si Si Si O O O Si Si O O O Si O O O O O O O Si O O O O O O O O O Hf Hf O O O O O O O O Hf O O O O O O O Hf O O O O O O Hf Hf O O O O Hf O Hf Hf O O O Hf Hf O O O O Hf O O O Hf O Hf O O O Hf Hf Hf O Hf O Hf O Hf Hf Hf Hf O O Hf O O O P P O O O O O P O O O O P P O O O Po O O O Po P O", "tags": "100000110010011000101101101111001010101110010001001100001110001000001010212211122222122112221212211112211111122111121221112122222222221111221111111111111111111111111111111", "positions_angstrom": [[8.292, 9.534, 9.652], [5.124, 1.172, 6.256], [5.323, 3.706, 8.594], [8.865, 1.651, 5.959], [7.66, 2.62, 6.478], [10.136, 1.412, 6.929], [0.279, 4.508, 14.072], [1.852, 9.68, 10.468], [8.237, 4.099, 6.226], [4.528, 6.225, 8.6], [10.173, 9.264, 11.696], [8.641, 9.618, 8.086], [7.549, 8.554, 5.235], [4.314, 2.867, 12.923], [4.728, 2.808, 14.542], [0.167, 6.698, 8.62], [8.772, 8.165, 7.384], [3.753, 8.69, 9.061], [3.026, 10.063, 9.422], [9.89, 0.076, 7.808], [8.584, 4.732, 12.641], [4.05, 0.464, 10.242], [0.75, 8.021, 7.824], [9.645, 7.742, 11.507], [0.683, 10.439, 11.279], [2.434, 0.303, 8.12], [7.165, 8.83, 10.603], [8.024, 7.846, 11.545], [2.264, 4.18, 11.155], [3.351, 4.348, 9.989], [5.025, 7.752, 8.645], [9.002, 6.321, 5.416], [6.227, 1.785, 10.295], [10.246, 2.674, 7.958], [8.662, 3.202, 12.023], [6.013, 2.256, 8.791], [0.129, 1.117, 10.312], [3.163, 4.462, 7.197], [10.334, 2.617, 9.691], [1.584, 7.798, 14.128], [6.266, 9.91, 11.398], [3.552, 1.296, 5.876], [1.809, 5.321, 6.895], [1.312, 0.48, 12.715], [9.44, 5.14, 6.444], [1.423, 5.681, 8.448], [2.34, 0.419, 6.51], [9.538, 5.612, 13.689], [8.935, 7.883, 5.776], [7.305, 10.165, 7.362], [2.836, 3.133, 12.291], [10.046, 2.574, 12.698], [4.047, 4.688, 8.589], [1.264, 8.144, 6.275], [5.156, 1.198, 7.894], [0.493, 4.634, 6.174], [6.185, 7.9, 9.735], [5.35, 0.727, 11.154], [8.925, 3.09, 10.426], [9.471, 5.82, 7.922], [0.996, 1.225, 6.105], [10.416, 8.448, 5.371], [10.057, 6.821, 12.76], [2.024, 6.709, 6.028], [6.22, 2.295, 5.766], [6.49, 9.203, 6.313], [7.465, 2.416, 8.082], [5.609, 8.139, 7.169], [10.232, 7.116, 10.116], [2.268, 9.375, 5.988], [0.966, 3.579, 10.35], [5.518, 10.246, 5.579], [4.444, 5.066, 24.715], [0.745, 4.838, 21.159], [6.928, 10.314, 22.948], [8.403, 3.315, 24.335], [7.315, 6.793, 20.444], [3.706, 0.184, 19.472], [8.605, 8.327, 20.597], [1.678, 3.312, 22.949], [4.446, 8.564, 24.712], [6.925, 3.316, 22.952], [9.651, 3.323, 22.747], [4.446, 1.564, 24.712], [0.59, 6.786, 19.155], [5.813, 5.066, 23.242], [4.404, 10.317, 22.755], [4.41, 7.708, 16.522], [8.949, 3.971, 17.948], [1.678, 6.811, 22.951], [2.004, 1.56, 24.762], [9.698, 1.567, 24.701], [6.712, 10.114, 19.752], [0.565, 5.062, 23.234], [8.485, 6.818, 18.588], [7.258, 8.566, 24.763], [2.003, 5.059, 24.764], [8.791, 1.811, 20.587], [3.488, 5.361, 20.451], [6.083, 1.842, 21.12], [2.045, 10.296, 20.425], [0.568, 8.561, 23.232], [4.4, 6.817, 22.757], [6.11, 4.937, 21.105], [5.792, 8.179, 21.203], [7.008, 2.923, 16.476], [5.245, 1.319, 19.392], [2.033, 7.074, 16.635], [7.922, 7.03, 16.627], [0.568, 1.561, 23.231], [7.259, 1.564, 24.762], [1.091, 9.397, 17.842], [6.4, 7.214, 15.176], [8.676, 10.347, 20.75], [2.228, 3.546, 20.588], [2.004, 8.563, 24.763], [0.086, 9.826, 20.251], [6.927, 6.814, 22.953], [1.681, 10.312, 22.946], [10.274, 5.044, 19.358], [6.322, 0.7, 17.699], [5.325, 4.091, 12.533], [9.697, 5.067, 24.708], [7.63, 3.331, 20.945], [9.698, 8.563, 24.703], [8.404, 6.813, 24.336], [4.398, 3.32, 22.757], [9.651, 6.816, 22.747], [7.256, 5.064, 24.765], [3.149, 3.311, 24.341], [8.404, 10.313, 24.333], [5.816, 1.564, 23.241], [9.654, 10.315, 22.747], [3.151, 10.311, 24.338], [2.582, 8.593, 21.221], [0.991, 8.782, 15.991], [1.603, 1.634, 21.114], [4.943, 4.795, 19.184], [3.15, 6.811, 24.341], [5.816, 8.565, 23.24], [4.024, 7.358, 20.662], [4.024, 2.965, 19.466], [8.583, 5.064, 20.567], [10.046, 8.37, 18.761], [3.787, 5.509, 17.615], [8.798, 6.032, 15.029], [10.37, 10.219, 14.713], [10.301, 3.013, 14.188], [7.17, 10.04, 18.234], [6.692, 3.422, 18.919], [4.151, 6.207, 14.446], [2.025, 5.589, 11.922], [6.969, 8.776, 17.417], [5.678, 6.663, 19.277], [1.099, 0.487, 14.271], [7.418, 2.459, 12.749], [4.778, 1.369, 12.489], [4.511, 8.571, 14.106], [3.318, 7.733, 18.726], [4.922, 7.462, 15.051], [3.309, 6.952, 17.435], [2.239, 10.414, 15.07], [9.696, 8.074, 16.646], [1.206, 3.714, 18.975], [2.99, 7.221, 12.933], [8.7, 10.224, 18.484], [1.006, 2.078, 14.604], [9.097, 2.889, 15.023], [6.583, 3.719, 14.257], [7.489, 3.863, 17.547], [6.882, 5.258, 17.22]]}, "structure_after_r2SCAN": {"cell_angstrom": [10.5, 10.5, 30.0], "elements": "O Si O O Si Si O O O O O Si O Si O Si O O Si O O O O Si Si O Si O Si O Si O O O Si Si O O Si O O O Si O Si O Si Si Si O O O Si Si O O O Si O O O O O O O Si O O O O O O O O O Hf Hf O O O O O O O O Hf O O O O O O O Hf O O O O O O Hf Hf O O O O Hf O Hf Hf O O O Hf Hf O O O O Hf O O O Hf O Hf O O O Hf Hf Hf O Hf O Hf O Hf Hf Hf Hf O O Hf O O O P P O O O O O P O O O O P P O O O Po O O O Po P O", "tags": "100000110010011000101101101111001010101110010001001100001110001000001010212211122222122112221212211112211111122111121221112122222222221111221111111111111111111111111111111", "positions_angstrom": [[8.264, 9.563, 9.647], [5.124, 1.172, 6.256], [5.323, 3.706, 8.594], [8.865, 1.651, 5.959], [7.66, 2.62, 6.478], [10.136, 1.412, 6.929], [0.412, 4.516, 13.773], [1.832, 9.569, 10.411], [8.237, 4.099, 6.226], [4.528, 6.225, 8.6], [10.143, 9.347, 11.656], [8.641, 9.618, 8.086], [7.549, 8.554, 5.235], [4.22, 3.0, 12.758], [4.593, 3.151, 14.367], [0.167, 6.698, 8.62], [8.772, 8.165, 7.384], [3.753, 8.69, 9.061], [3.013, 10.05, 9.412], [9.89, 0.076, 7.808], [8.706, 4.706, 12.357], [3.99, 0.463, 10.268], [0.75, 8.021, 7.824], [9.619, 7.823, 11.468], [0.732, 10.44, 11.221], [2.434, 0.303, 8.12], [7.132, 8.88, 10.611], [8.001, 7.911, 11.559], [2.155, 4.267, 11.049], [3.279, 4.28, 9.911], [5.025, 7.752, 8.645], [9.002, 6.321, 5.416], [6.182, 1.785, 10.295], [10.246, 2.674, 7.958], [8.664, 3.109, 11.993], [6.013, 2.256, 8.791], [0.272, 1.121, 10.226], [3.163, 4.462, 7.197], [10.312, 2.592, 9.666], [1.614, 8.13, 13.637], [6.229, 9.958, 11.398], [3.552, 1.296, 5.876], [1.809, 5.321, 6.895], [1.502, 0.502, 12.558], [9.44, 5.14, 6.444], [1.423, 5.681, 8.448], [2.34, 0.419, 6.51], [9.622, 5.542, 13.438], [8.935, 7.883, 5.776], [7.305, 10.165, 7.362], [2.714, 3.26, 12.208], [10.041, 2.474, 12.669], [4.047, 4.688, 8.589], [1.264, 8.144, 6.275], [5.156, 1.198, 7.894], [0.493, 4.634, 6.174], [6.165, 7.922, 9.751], [5.29, 0.763, 11.178], [8.868, 2.87, 10.4], [9.471, 5.82, 7.922], [0.996, 1.225, 6.105], [10.416, 8.448, 5.371], [10.079, 6.873, 12.673], [2.024, 6.709, 6.028], [6.22, 2.295, 5.766], [6.49, 9.203, 6.313], [7.465, 2.416, 8.082], [5.609, 8.139, 7.169], [10.188, 7.183, 10.076], [2.268, 9.375, 5.988], [0.822, 3.676, 10.312], [5.518, 10.246, 5.579], [4.206, 4.971, 24.054], [0.529, 4.721, 20.51], [6.69, 10.22, 22.286], [8.165, 3.22, 23.673], [7.065, 6.672, 19.886], [3.564, 0.108, 18.705], [8.312, 8.241, 19.92], [1.44, 3.217, 22.287], [4.208, 8.469, 24.05], [6.688, 3.221, 22.29], [9.413, 3.229, 22.086], [4.208, 1.47, 24.05], [0.435, 6.768, 18.621], [5.576, 4.971, 22.58], [4.166, 10.222, 22.093], [4.332, 7.692, 15.865], [8.746, 3.849, 17.494], [1.441, 6.717, 22.289], [1.766, 1.465, 24.1], [9.46, 1.472, 24.039], [6.48, 10.048, 19.076], [0.327, 4.967, 22.572], [8.371, 6.656, 18.0], [7.02, 8.471, 24.101], [1.765, 4.965, 24.102], [8.59, 1.712, 19.946], [3.249, 5.312, 19.765], [5.876, 1.744, 20.449], [1.77, 10.187, 19.416], [0.33, 8.466, 22.57], [4.162, 6.722, 22.095], [5.865, 4.819, 20.451], [5.542, 8.085, 20.536], [6.996, 2.83, 15.812], [5.061, 1.263, 18.691], [1.936, 7.066, 16.033], [7.815, 6.982, 16.123], [0.331, 1.466, 22.569], [7.021, 1.469, 24.1], [1.011, 9.418, 17.516], [6.33, 7.029, 14.564], [8.382, 10.278, 20.186], [1.998, 3.408, 19.883], [1.766, 8.468, 24.101], [-0.218, 9.694, 19.758], [6.69, 6.72, 22.291], [1.443, 10.218, 22.284], [10.086, 5.016, 18.765], [6.183, 0.638, 17.0], [5.281, 4.084, 12.173], [9.459, 4.972, 24.046], [7.441, 3.228, 20.323], [9.461, 8.469, 24.041], [8.166, 6.718, 23.674], [4.161, 3.225, 22.095], [9.413, 6.721, 22.085], [7.019, 4.97, 24.104], [2.911, 3.216, 23.679], [8.167, 10.218, 23.671], [5.578, 1.469, 22.579], [9.416, 10.221, 22.085], [2.913, 10.216, 23.677], [2.337, 8.593, 20.424], [0.916, 8.817, 15.63], [1.4, 1.503, 20.279], [4.72, 4.715, 18.586], [2.912, 6.716, 23.679], [5.579, 8.47, 22.578], [3.753, 7.314, 20.036], [3.805, 2.888, 18.807], [8.36, 4.975, 19.985], [9.792, 8.282, 18.303], [3.692, 5.458, 16.905], [8.791, 5.854, 14.747], [10.466, 10.411, 14.484], [10.482, 3.027, 14.088], [7.009, 9.998, 17.592], [6.455, 3.3, 18.241], [4.024, 6.283, 13.782], [1.924, 5.747, 11.646], [6.846, 8.71, 16.79], [5.582, 6.527, 18.593], [1.276, 0.578, 14.11], [7.403, 2.532, 12.81], [4.675, 1.453, 12.473], [4.612, 8.619, 13.502], [3.265, 7.69, 18.053], [4.889, 7.448, 14.417], [3.248, 6.904, 16.775], [2.344, 10.444, 14.946], [9.607, 8.086, 16.143], [1.011, 3.721, 18.269], [2.907, 7.445, 12.397], [8.522, 10.177, 17.878], [1.284, 2.162, 14.37], [9.456, 2.927, 15.104], [6.437, 3.978, 13.998], [7.344, 3.759, 16.969], [6.754, 5.133, 16.535]]}, "run_times": ["melt and quench of 2 cells with the learned potential PET-MAD, 64 runs (171 atoms): 2,550 to 6,141 s each on 4 vCPUs (AMD EPYC, Intel Xeon).", "r²SCAN relaxation, 126 runs (171 atoms): 370 to 3,231 s each on 16 vCPUs (AMD EPYC, Intel Xeon).", "HSE06 single point, 4 runs (171 atoms): 713 to 1,000 s each on 16 vCPUs (AMD EPYC)."]}